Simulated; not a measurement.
{"formula": "K3Mn2S4", "space_group": "C2/c", "property": "relaxed structure and formation energy", "method": {"name": "r²SCAN+rVV10", "program": "dft"}, "notes": ["A learned potential took the relaxation's first steps, and DFT finished it. No distortion of lower symmetry was looked for, except any that an order of spins or orbitals brings, so the crystal may be unstable against one.", "The hull is built from a list of measured and predicted phases of these elements, in the same method. Most of those were relaxed by a learned potential and then loosely by DFT, which in a few left the potential's cell as it was.", "In our tests the cohesive energies of 22 transition metals missed by 0.4 eV per atom on average, and a compound carries its elements' errors in proportion.", "A label such as K1 counts that element's sites, in the structure's order.", "The formation energy is relative to bcc K, antiferromagnetic δ-Mn (lower in r²SCAN+rVV10 than its usual form) and orthorhombic S₈.", "Our list of phases has no other structure of this formula, so none was compared.", "r²SCAN+rVV10 can give a metal moments that are too large, or that the real one lacks, and can choose the wrong order."], "caution": "Some of these results are doubtful; see the notes after them.", "structure": {"cell": {"a": 13.733, "b": 10.281, "c": 6.468, "beta": 90.81}, "sites": [["K", "4e", 0, 0.1001, 0.25], ["K", "8f", 0.1146, 0.3659, 0.525], ["Mn", "8f", 0.2106, 0.1254, 0.9303], ["S", "8f", 0.125, 0.3174, 0.0124], ["S", "8f", 0.1681, 0.071, 0.5907]], "relaxed_in": "r²SCAN+rVV10", "before_relaxation": {"source": "a calculated one from the Alexandria database", "space_group": "C2/c", "cell": {"a": 13.781, "b": 10.444, "c": 6.746, "beta": 92.14}, "sites": [["K", "4e", 0, 0.1005, 0.25], ["K", "8f", 0.119, 0.3645, 0.5368], ["Mn", "8f", 0.2083, 0.1208, 0.9265], ["S", "8f", 0.1276, 0.3139, 0.0171], ["S", "8f", 0.1687, 0.0678, 0.5968]]}}, "values": {"formation_energy_eV_per_atom": -1.264, "energy_above_hull_meV_per_atom": 14, "cohesive_energy_eV_per_atom": 3.71, "band_gap_eV": 0.0, "states_at_fermi_level_per_eV_per_atom": 0.18, "unenhanced_sommerfeld_coefficient_mJ_per_K2_per_mol_of_atoms": 0.42, "density_g_per_cm3": 2.59, "volume_Å3_per_atom": 25.36, "magnetic_order": "antiferromagnetic", "kind_of_order_is_decided_in_this_method": true, "net_moment_μB_per_formula_unit": 0.0, "dimensions_of_bonding": 3, "is_polar": false, "nearest_neighbours_Å": {"Mn–S": 2.33, "K–S": 3.09}, "neighbours": {"K1": "6 S (2 at 3.09, 2 at 3.18 and 2 at 3.22 Å)", "K2": "6 S at 3.15 to 3.36 Å [KS₆ octahedron, angles 73 to 104°]", "Mn": "4 S (1 at 2.33, 1 at 2.35 and 2 at 2.36 Å) and 1 Mn at 2.92 Å [MnS₄ tetrahedron, angles 99 to 119°]", "S1": "2 Mn at 2.36 Å (76° apart) and 5 K at 3.19 to 3.36 Å", "S2": "2 Mn at 2.33 and 2.35 Å (124° apart) and 4 K (1 at 3.09, 2 at 3.15 and 1 at 3.18 Å)"}, "shortest_distances_of_other_pairs_Å": {"K–Mn": 3.59, "K–K": 3.61}, "lowest_mixture_of_other_formulas": [{"formula": "K2MnS2", "space_group": "Ibam", "share_of_atoms": 0.486, "formation_energy_eV_per_atom": -1.351, "structure_is_from": "the Materials Project"}, {"formula": "K2Mn3S4", "space_group": "P2/c", "share_of_atoms": 0.375, "formation_energy_eV_per_atom": -1.298, "structure_is_from": "the Materials Project"}, {"formula": "K2S3", "space_group": "Cmc2_1", "share_of_atoms": 0.139, "formation_energy_eV_per_atom": -0.972, "structure_is_from": "the Materials Project"}], "energy_above_that_mixture_meV_per_atom": 14}, "notes_on_the_results": {"notes": ["The states at the Fermi level are averaged over about 0.1 eV. Its bands overlap so little that this average may be what gives it most of them, so they and the Sommerfeld coefficient are only rough.", "Through its 4 S, Mn shares an edge with 1 Mn, and corners with 2 Mn (Mn–S–Mn 124°). That count leaves out K.", "The relaxed crystal is itself among the listed phases, one from Alexandria.", "It has no gap, as the valence and conduction bands overlap, by at least 0.09 eV.", "Its bands, in r²SCAN+rVV10, touch or overlap only slightly, and that functional can close a real gap."], "on_the_method": {"known_error": "On compounds with a large volume per atom in our tests, it missed measured formation enthalpies by 0.06 eV per atom and volumes by 1.7% on average. Its competing phases and elements may have used any of our builds. Put on one zero, their energies agreed within 0.13 meV per atom in nine of ten, but about one magnetic run in fifty ended in another state."}}, "run_times": {"relaxation_and_ground_state": ["The learned potential PET-OMat, first guess at the structure, which DFT may not use (18 atoms): 8 s on 4 vCPUs (Intel Xeon).", "r²SCAN+rVV10 single point, 15 runs (spin-polarised): from 12 s (18 atoms, 24 k-points) to 82 s (18 atoms, 192 k-points) on 16 vCPUs, summing to 9.7 min.", "r²SCAN+rVV10 relaxation, 2 runs (18 atoms, 90 k-points, spin-polarised): 39 s (6 steps) and 59 s (5 steps) on 16 vCPUs (Intel Xeon).", "r²SCAN+rVV10 single point with band energies, 3 runs (18 atoms, 192 k-points, spin-polarised): from 76 s (bands at 9 k-points) to 2.1 min (bands at 154 k-points) on 16 vCPUs (Intel Xeon), summing to 5.1 min.", "Together these used 4.4 vCPU-hours."]}}